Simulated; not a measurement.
{"property": "hyperfine couplings of a paramagnetic defect, as ESR and ENDOR would see them", "host": "wurtzite GaN", "formula": "GaN", "defect": "Mo on a site of Ga", "symbol": "Mo_Ga", "charge": 2, "spin_S": "1/2", "method": "Every coupling is calculated by DFT, and not measured, in the plane-wave PAW program VASP 6.6.1 (a patched build), with the tensors as in Szász, Hornos, Marsman and Gali (Phys. Rev. B 88, 075202). Each is under its method's name: the screened hybrid HSE06; DD-PBE0, an unscreened hybrid with a share of 1/ε∞ = 0.184 of exact exchange (with ε∞ from r²SCAN in our DFT code); the meta-GGA r²SCAN; or the GGA PBEsol. With less exact exchange a trapped carrier tends to spread further. The cell has 156 sites, on r²SCAN's lattice from our DFT code, with the Γ point alone, a cutoff of 405 eV and the PAW files Ga_d_GW, Mo_sv_GW and N. The starting structure and the spin came from an earlier search over sites, shapes and spins, in r²SCAN and HSE06 in our DFT code. HSE06 relaxed it at that spin, aiming at forces under 0.05 eV/Å. Each method was then made self-consistent at that one structure and spin, from HSE06's orbitals. To show the one k-point's error, which is probably smaller in the hybrids, PBEsol was also run on a 2×2×2 Monkhorst–Pack mesh. The contact term includes VASP's perturbative term for the core's polarisation at Mo and N, which VASP finds with a GGA's potential in every method. It leaves out the frozen core's polarisation at Ga. The calculation is scalar-relativistic, with no spin–orbit coupling, and so has no g shift and no orbital term. It has no vibrations either. Nuclear spins, moments and abundances are from EasySpin's table, after Stone (IAEA INDC(NDS)-0658 and 0650).", "lab_check": "For transition-metal guests' own nuclei, the method missed its check against 28 measured couplings: HSE06's median error in a coupling's size was 39%, with 8 within 30%. DD-PBE0's was 39%, r²SCAN's 51% and PBEsol's 48%. Even the 16 d³ and d⁵ ions of V to Fe, which have little orbital moment, were all too small in size in HSE06, by 30 to 57%. The 5 d⁷ and d⁸ ions of Co, Ni and Cu, whose orbital term is left out, were all too large, by 15 to 216%. For nuclei other than transition-metal guests' own, the method passed its check against 73 measured couplings of 45 centres: HSE06's median error in a coupling's size was 7%, with 65 within 30%. DD-PBE0's was 7%, r²SCAN's 10% and PBEsol's 19%. HSE06's median error in 16 measured quadrupole couplings' sizes was 8%, and 58 of 71 centres had the point group of their source's model. Signs weren't checked, and many of the measured values were read from abstracts or from others' tables. Another 8 measured centres have no finished calculation.", "known_error": "In tests in HSE06 on a few centres, the largest coupling of the atom with the most spin changed by up to 7% in a cell twice as large (5 centres, in SiC, AlN, Si₃N₄ and HfO₂), by up to 3% with a higher cutoff and finer grids (9 centres), and by under 1% when relaxed further (10). In the first two of those tests, weaker couplings changed by up to 11% and 6%. All of those were at the Γ point. For five more centres in smaller cells of InGaZnO₄, In₂O₃ and ZnO, three of them at a mean-value point, the higher cutoff and finer grids changed none by over 4%. In narrower gaps the spin reaches further, and the errors are larger: for Se⁺ in Si, in PBEsol, 512 sites on a mesh changed the nearest Si's coupling by about 20%, and a weaker one by over a factor of two. Each PAW file was tested on a few small radicals or free ions, against all-electron X2C in PySCF in the same functional, with the coupling's operator by our own code. Each isotope below has VASP's error in a for the worst test with s-like spin, and for the worst with pure p or d spin, whose a comes from polarisation alone, where there was such a test. Those errors are percentages of the all-electron HSE06 value, and a positive one lies on the side away from zero. With p or d spin, much of r²SCAN's and PBEsol's difference from HSE06 in a is this error in the core's treatment, so b and the atoms' spins compare the functionals more fairly. The field gradients weren't tested in that way. Quadrupole couplings of B, Zn, Ga, Ge and In may be somewhat off. Searching 47 defects again, with three times the random moves, found a state that was over 0.1 eV lower at 5 of their 154 stable charges (3%), all in oxides.", "definitions": "Couplings are for H = S·A·I, with the state's whole spin S, and include the sign of the isotope's magnetic moment. The isotropic part a is the contact term. The axial part b is half of the dipolar principal value of largest size, so an axial tensor has a + 2b along its axis and a − b across it. At g = 2, 28.0 MHz splits a line by 1 mT. Vzz is the electric field gradient's principal value of largest size, and η is |Vxx − Vyy|/|Vzz|. In the methods other than HSE06, b and Vzz are from the principal values whose axes lie nearest to HSE06's. An atom's spin is the net spin, in electrons, of all the space that is nearer to it than to any other atom, so a vacancy's is shared among its neighbours. The parts by angular momentum are those within its PAW sphere, which misses much of a diffuse orbital and can take in some of a neighbour's. Places are in Å from the defect's middle. They and the axes are in the Cartesian frame of the primitive cell below. A small v is a vacancy.", "notes": ["Spin lies in the d shell of Mo. Except in high-spin d⁵ and octahedral d³, the missing orbital term can change its couplings by up to a factor of three, or even their sign."], "structure_in_HSE06": {"in_words": "One Mo lies on a 4-fold site of Ga, with 4 N at 1.90 to 1.93 Å.", "atoms_as_element_x_y_z_spin": ["Mo 0.00 0.00 0.00 0.76", "N 0.00 1.82 -0.55 0.02", "N -1.56 -0.94 -0.59 0.03", "N 1.56 -0.95 -0.59 0.03", "N 0.00 -0.01 1.93 0.04"]}, "spin_on_all_atoms_by_element": {"HSE06": {"Ga": 0.09, "Mo": 0.76, "N": 0.16}, "DD-PBE0": {"Ga": 0.09, "Mo": 0.74, "N": 0.17}, "r²SCAN": {"Ga": 0.1, "Mo": 0.74, "N": 0.16}, "PBEsol": {"Ga": 0.11, "Mo": 0.69, "N": 0.21}, "PBEsol on the mesh": {"Ga": 0.11, "Mo": 0.68, "N": 0.2}}, "isotopes": {"⁹⁵Mo": {"I": "5/2", "γ/2π_MHz/T": -2.788, "Q_barn": -0.022, "natural_abundance_percent": 15.92, "tests_on_radicals": {"with pure d spin": {"all_electron_a_in_HSE06_MHz": 182, "VASP's_error_percent": {"HSE06": -7, "r²SCAN": -14, "PBEsol": -7}}}}, "⁶⁹Ga": {"I": "3/2", "γ/2π_MHz/T": 10.248, "Q_barn": 0.171, "natural_abundance_percent": 60.108, "tests_on_radicals": {"with s-like spin": {"all_electron_a_in_HSE06_MHz": 1783, "VASP's_error_percent": {"HSE06": -1, "r²SCAN": -3, "PBEsol": 0}}, "with pure p spin": {"all_electron_a_in_HSE06_MHz": -310, "VASP's_error_percent": {"HSE06": 22, "r²SCAN": 31, "PBEsol": 5}}, "VASP's_error_in_b_in_HSE06_percent": -2}}, "¹⁴N": {"I": "1", "γ/2π_MHz/T": 3.078, "Q_barn": 0.02044, "natural_abundance_percent": 99.632, "tests_on_radicals": {"with s-like spin": {"all_electron_a_in_HSE06_MHz": 127, "VASP's_error_percent": {"HSE06": 2, "r²SCAN": 13, "PBEsol": 5}}, "with pure p spin": {"all_electron_a_in_HSE06_MHz": 26.2, "VASP's_error_percent": {"HSE06": 6, "r²SCAN": 67, "PBEsol": 22}}, "VASP's_error_in_b_in_HSE06_percent": 3}}}, "about_the_shells": "No symmetry was imposed on the runs. The approximate point group has those of the crystal's operations that keep the nearby atoms within 0.07 Å (0.2 Å in a flexible network, if its bonds match), and the main spins and their couplings within 15%, in HSE06 or on a mesh if one was run. Spins and tensors are averaged over it, since the supercell and its k-point often have less symmetry than the defect. Where they split like nuclei by more than that, the group found is too low. A shell is the nuclei of one element that lie about as far from the defect's middle and whose principal values match within about 5% of the largest, by symmetry or by chance. Its values are their mean, and its place, neighbours and axis are those of one of them. Only the defect's own atoms, those with the most spin and the most strongly coupled are given, and none that lies nearly as close to the defect's image in the next cell. The values are for one frozen structure, whose spin can be gathered on fewer atoms than ESR finds. A real centre that hops or tunnels between like distortions shows their average, and one on another of the host's sites may differ.", "approximate_point_group": "Cs", "shells": [{"nucleus": "⁹⁵Mo", "count": 1, "role": "the defect's own and the one with the most spin in HSE06", "place_Å": "0.00 0.00 0.00", "neighbours": "4 N at 1.90 to 1.93 Å", "spin_on_each_atom": {"HSE06": 0.756, "DD-PBE0": 0.743, "r²SCAN": 0.74, "PBEsol": 0.685, "PBEsol on the mesh": 0.684}, "spin_in_its_sphere_in_HSE06": {"s": 0.004, "p": -0.003, "d": 0.696}, "isotropic_a_MHz": {"HSE06": 67.8, "DD-PBE0": 66.4, "r²SCAN": 62.9, "PBEsol": 46.0, "PBEsol on the mesh": 45.6}, "core's_part_of_a_in_HSE06_MHz": 16.8, "axial_b_MHz": {"HSE06": 30.2, "DD-PBE0": 29.8, "r²SCAN": 26.6, "PBEsol": 28.4, "PBEsol on the mesh": 28.3}, "principal_values_in_HSE06_MHz": [128, 37.7, 37.6], "axis_of_b_in_HSE06": "0.00 0.87 0.50", "quadrupole_coupling_eQVzz/h_MHz": {"HSE06": -6.09, "DD-PBE0": -6.0, "r²SCAN": -5.67, "PBEsol": -5.69, "PBEsol on the mesh": -5.66}, "η_in_HSE06": 0.16}, {"nucleus": "⁶⁹Ga", "count": 2, "place_Å": "1.61 -0.95 -2.62", "from_the_nearest_atom_with_the_most_spin_Å": 3.22, "neighbours": "4 N at 1.92 to 2.03 Å", "spin_on_each_atom": {"HSE06": 0.01, "DD-PBE0": 0.01, "r²SCAN": 0.011, "PBEsol": 0.011, "PBEsol on the mesh": 0.012}, "spin_in_its_sphere_in_HSE06": {"s": 0.004, "p": 0.007, "d": 0.001}, "isotropic_a_MHz": {"HSE06": 72.7, "DD-PBE0": 76.9, "r²SCAN": 90.0, "PBEsol": 96.7, "PBEsol on the mesh": 96.5}, "axial_b_MHz": {"HSE06": 4.7, "DD-PBE0": 4.81, "r²SCAN": 4.9, "PBEsol": 5.12, "PBEsol on the mesh": 5.17}, "principal_values_in_HSE06_MHz": [82.1, 68.2, 67.8], "axis_of_b_in_HSE06": "-0.03 0.02 1.00", "quadrupole_coupling_eQVzz/h_MHz": {"HSE06": 29.3, "DD-PBE0": 29.0, "r²SCAN": 28.4, "PBEsol": 28.0, "PBEsol on the mesh": 28.1}, "η_in_HSE06": 0.29}, {"nucleus": "⁶⁹Ga", "count": 2, "place_Å": "1.60 -2.84 0.07", "from_the_nearest_atom_with_the_most_spin_Å": 3.26, "neighbours": "4 N at 1.92 to 2.01 Å", "spin_on_each_atom": {"HSE06": 0.01, "DD-PBE0": 0.011, "r²SCAN": 0.012, "PBEsol": 0.013, "PBEsol on the mesh": 0.013}, "spin_in_its_sphere_in_HSE06": {"s": 0.004, "p": 0.007, "d": 0.001}, "isotropic_a_MHz": {"HSE06": 66.1, "DD-PBE0": 70.2, "r²SCAN": 84.4, "PBEsol": 89.8, "PBEsol on the mesh": 93.4}, "axial_b_MHz": {"HSE06": 4.97, "DD-PBE0": 5.12, "r²SCAN": 5.32, "PBEsol": 5.6, "PBEsol on the mesh": 5.57}, "principal_values_in_HSE06_MHz": [76.1, 61.4, 60.9], "axis_of_b_in_HSE06": "0.05 0.97 -0.24", "quadrupole_coupling_eQVzz/h_MHz": {"HSE06": 25.5, "DD-PBE0": 25.3, "r²SCAN": 24.5, "PBEsol": 24.4, "PBEsol on the mesh": 24.2}, "η_in_HSE06": 0.24}, {"nucleus": "⁶⁹Ga", "count": 2, "place_Å": "1.65 2.79 0.07", "from_the_nearest_atom_with_the_most_spin_Å": 3.25, "neighbours": "4 N at 1.91 to 2.02 Å", "spin_on_each_atom": {"HSE06": 0.009, "DD-PBE0": 0.01, "r²SCAN": 0.011, "PBEsol": 0.011, "PBEsol on the mesh": 0.011}, "spin_in_its_sphere_in_HSE06": {"s": 0.003, "p": 0.007, "d": 0.001}, "isotropic_a_MHz": {"HSE06": 59.9, "DD-PBE0": 63.1, "r²SCAN": 75.5, "PBEsol": 78.4, "PBEsol on the mesh": 83.4}, "axial_b_MHz": {"HSE06": 4.62, "DD-PBE0": 4.75, "r²SCAN": 4.91, "PBEsol": 5.19, "PBEsol on the mesh": 5.14}, "principal_values_in_HSE06_MHz": [69.1, 55.4, 55.1], "axis_of_b_in_HSE06": "0.73 0.54 0.42", "quadrupole_coupling_eQVzz/h_MHz": {"HSE06": 27.3, "DD-PBE0": 27.1, "r²SCAN": 26.3, "PBEsol": 26.2, "PBEsol on the mesh": 26.0}, "η_in_HSE06": 0.26}, {"nucleus": "⁶⁹Ga", "count": 2, "place_Å": "1.64 -0.95 2.66", "from_the_nearest_atom_with_the_most_spin_Å": 3.26, "neighbours": "4 N at 1.93 to 2.03 Å", "spin_on_each_atom": {"HSE06": 0.009, "DD-PBE0": 0.01, "r²SCAN": 0.011, "PBEsol": 0.012, "PBEsol on the mesh": 0.012}, "spin_in_its_sphere_in_HSE06": {"s": 0.003, "p": 0.006, "d": 0.001}, "isotropic_a_MHz": {"HSE06": 53.5, "DD-PBE0": 56.9, "r²SCAN": 69.9, "PBEsol": 73.0, "PBEsol on the mesh": 74.3}, "axial_b_MHz": {"HSE06": 4.71, "DD-PBE0": 4.84, "r²SCAN": 4.96, "PBEsol": 5.28, "PBEsol on the mesh": 5.3}, "principal_values_in_HSE06_MHz": [62.9, 49.2, 48.5], "axis_of_b_in_HSE06": "0.74 -0.63 0.23", "quadrupole_coupling_eQVzz/h_MHz": {"HSE06": 26.0, "DD-PBE0": 25.9, "r²SCAN": 25.2, "PBEsol": 25.2, "PBEsol on the mesh": 25.1}, "η_in_HSE06": 0.06}, {"nucleus": "¹⁴N", "count": 1, "place_Å": "0.00 -0.01 1.93", "from_the_nearest_atom_with_the_most_spin_Å": 1.93, "neighbours": "1 Mo at 1.93 Å and 3 Ga at 2.03 Å", "spin_on_each_atom": {"HSE06": 0.043, "DD-PBE0": 0.044, "r²SCAN": 0.044, "PBEsol": 0.05, "PBEsol on the mesh": 0.05}, "spin_in_its_sphere_in_HSE06": {"s": -0.001, "p": 0.012}, "isotropic_a_MHz": {"HSE06": -2.37, "DD-PBE0": -2.31, "r²SCAN": 0.19, "PBEsol": -2.21, "PBEsol on the mesh": -2.19}, "core's_part_of_a_in_HSE06_MHz": -1.15, "axial_b_MHz": {"HSE06": 2.74, "DD-PBE0": 2.69, "r²SCAN": 2.59, "PBEsol": 2.46, "PBEsol on the mesh": 2.46}, "principal_values_in_HSE06_MHz": [-5.54, -4.68, 3.11], "axis_of_b_in_HSE06": "1.00 0.00 0.00", "quadrupole_coupling_eQVzz/h_MHz": {"HSE06": 0.71, "DD-PBE0": 0.71, "r²SCAN": 0.72, "PBEsol": 0.73, "PBEsol on the mesh": 0.74}, "η_in_HSE06": 0.05}, {"nucleus": "¹⁴N", "count": 2, "place_Å": "1.56 -0.95 -0.59", "from_the_nearest_atom_with_the_most_spin_Å": 1.91, "neighbours": "1 Mo at 1.91 Å and 3 Ga at 2.01 to 2.05 Å", "spin_on_each_atom": {"HSE06": 0.032, "DD-PBE0": 0.033, "r²SCAN": 0.032, "PBEsol": 0.038, "PBEsol on the mesh": 0.038}, "spin_in_its_sphere_in_HSE06": {"s": -0.001, "p": 0.004}, "isotropic_a_MHz": {"HSE06": -2.61, "DD-PBE0": -2.48, "r²SCAN": -0.44, "PBEsol": -2.17, "PBEsol on the mesh": -2.16}, "core's_part_of_a_in_HSE06_MHz": -0.53, "axial_b_MHz": {"HSE06": 2.16, "DD-PBE0": 2.11, "r²SCAN": 2.03, "PBEsol": 1.9, "PBEsol on the mesh": 1.88}, "principal_values_in_HSE06_MHz": [-5.15, -4.41, 1.72], "axis_of_b_in_HSE06": "0.06 -0.54 0.84", "quadrupole_coupling_eQVzz/h_MHz": {"HSE06": 0.69, "DD-PBE0": 0.69, "r²SCAN": 0.7, "PBEsol": 0.71, "PBEsol on the mesh": 0.7}, "η_in_HSE06": 0.21}, {"nucleus": "⁶⁹Ga", "count": 1, "place_Å": "0.00 1.89 2.66", "from_the_nearest_atom_with_the_most_spin_Å": 3.27, "neighbours": "4 N at 1.92 to 2.03 Å", "spin_on_each_atom": {"HSE06": 0.002, "DD-PBE0": 0.002, "r²SCAN": 0.002, "PBEsol": 0.003, "PBEsol on the mesh": 0.003}, "isotropic_a_MHz": {"HSE06": 3.9, "DD-PBE0": 3.67, "r²SCAN": 4.7, "PBEsol": 2.0, "PBEsol on the mesh": 2.1}, "axial_b_MHz": {"HSE06": -0.63, "DD-PBE0": -0.62, "r²SCAN": -0.67, "PBEsol": -0.6, "PBEsol on the mesh": -0.58}, "principal_values_in_HSE06_MHz": [5.12, 3.95, 2.64], "quadrupole_coupling_eQVzz/h_MHz": {"HSE06": 31.7, "DD-PBE0": 31.6, "r²SCAN": 30.9, "PBEsol": 30.9, "PBEsol on the mesh": 30.8}, "η_in_HSE06": 0.01}], "agreement_between_methods": {"about": "Each is against HSE06. The overlap is 1 − Σ|s − s′|/Σ(|s| + |s′|) over all atoms, and is 1 where their spins are the same. The counts and the mean are over the shells above that have a principal value of 5 MHz or more in HSE06, and the mean is of the changes' sizes, in the principal value whose axis lies nearest to that of HSE06's largest.", "DD-PBE0": {"overlap_of_the_atoms'_spins": 0.99, "shells_with_the_same_sign_of_a": "8 of 8", "same_strongest_shell": true, "mean_change_in_the_largest_principal_value_percent": 4}, "r²SCAN": {"overlap_of_the_atoms'_spins": 0.98, "shells_with_the_same_sign_of_a": "7 of 8", "same_strongest_shell": true, "mean_change_in_the_largest_principal_value_percent": 26}, "PBEsol": {"overlap_of_the_atoms'_spins": 0.93, "shells_with_the_same_sign_of_a": "8 of 8", "same_strongest_shell": false, "mean_change_in_the_largest_principal_value_percent": 24}}, "host_crystal": {"space_group": "P6_3mc", "primitive_cell_Å": ["3.1839 0.0000 0.0000", "-1.5920 2.7574 0.0000", "0.0000 0.0000 5.1846"], "supercell_matrix": [[3, -1, 1], [-2, -3, 2], [1, -2, -2]], "nearest_image_Å": 12.6}, "run_times": ["a rough start in PBEsol or PBEsol+U, an HSE06 relaxation, and the couplings in HSE06 and then in the three other methods, and in PBEsol on a mesh, in VASP (156 atoms): 14,049 s on 32 vCPUs (AMD EPYC)."]}